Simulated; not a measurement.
{"formula": "Zr2MnAu", "space_group": "P4/mmm", "property": "relaxed structure and formation energy", "method": {"name": "r²SCAN", "program": "our DFT code", "known_error": "On magnetic metals in our tests, it missed measured formation enthalpies by 0.08 eV per atom and volumes by 2% on average. Its competing phases and elements may have used any of our builds. Put on one zero, their energies agreed within 0.13 meV per atom in nine of ten, but about one magnetic run in fifty ended in another state."}, "notes": ["A learned potential took the relaxation's first steps, and DFT finished it. No distortion of lower symmetry was looked for, except any that an order of spins or orbitals brings, so the crystal may be unstable against one.", "The values with spin–orbit coupling rest on a further run, with no atom moved and the spins started along c. All the others leave it out. In our tests on six compounds, our DFT code and VASP differed by 0.01 eV per atom on average in the coupling's effect on the formation energy.", "The hull is built from a list of measured and predicted phases of these elements, in the same method. Most of those were relaxed by a learned potential and then loosely by DFT, which in a few left the potential's cell as it was.", "In our tests the cohesive energies of 22 transition metals missed by 0.4 eV per atom on average, and a compound carries its elements' errors in proportion.", "The states at the Fermi level are averaged over about 0.1 eV.", "The formation energy is relative to ω-Zr (lower in r²SCAN than its usual form), antiferromagnetic δ-Mn (lower in r²SCAN than its usual form) and fcc Au.", "Our list of phases has no other structure of this formula, so none was compared.", "r²SCAN can give a metal moments that are too large, or that the real one lacks, and can choose the wrong order."], "caution": "Some of these results are doubtful; see the notes after them.", "values": {"formation_energy_eV_per_atom": -0.321, "energy_above_hull_meV_per_atom": 63, "cohesive_energy_eV_per_atom": 4.83, "band_gap_eV": 0.0, "states_at_fermi_level_per_eV_per_atom": 0.62, "unenhanced_sommerfeld_coefficient_mJ_per_K2_per_mol_of_atoms": 1.46, "density_g_per_cm3": 9.32, "volume_Å3_per_atom": 19.35, "magnetic_order": "ferrimagnetic", "kind_of_order_is_decided_in_this_method": true, "net_moment_μB_per_formula_unit": 1.9, "formation_energy_with_spin_orbit_eV_per_atom": -0.337, "band_gap_with_spin_orbit_eV": 0.0, "states_at_fermi_level_with_spin_orbit_per_eV_per_atom": 0.62, "dimensions_of_bonding": 3, "is_polar": false, "nearest_neighbours_Å": {"Zr–Mn": 2.93, "Zr–Au": 3.0}, "neighbours": {"Zr": "4 Mn at 2.93 Å, 4 Au at 3.00 Å and 4 Zr at 3.15 Å [cuboctahedron]", "Mn": "8 Zr at 2.93 Å and 4 Mn at 3.15 Å [cuboctahedron]", "Au": "8 Zr at 3.00 Å and 4 Au at 3.15 Å [cuboctahedron]"}, "shortest_distances_of_other_pairs_Å": {"Mn–Au": 3.91}, "lowest_mixture_of_other_formulas": [{"formula": "Zr2Au", "space_group": "I4/mmm", "share_of_atoms": 0.375, "formation_energy_eV_per_atom": -0.452, "structure_is_from": "the Materials Project"}, {"formula": "ZrMn2", "space_group": "P6_3/mmc", "share_of_atoms": 0.375, "formation_energy_eV_per_atom": -0.171, "structure_is_from": "the Materials Project"}, {"formula": "ZrAu", "space_group": "P4/nmm", "share_of_atoms": 0.25, "formation_energy_eV_per_atom": -0.599, "structure_is_by_analogy": true}], "energy_above_that_mixture_meV_per_atom": 63}, "structure": {"cell": {"a": 3.146, "c": 7.82}, "sites": [["Zr", "2g", 0, 0, 0.2434], ["Mn", "1c", 0.5, 0.5, 0], ["Au", "1d", 0.5, 0.5, 0.5]], "relaxed_in": "r²SCAN", "before_relaxation": {"source": "a guess, made by putting other elements into a known structure and scaling its cell", "space_group": "P4/mmm", "cell": {"a": 3.312, "c": 6.622}, "sites": [["Zr", "2g", 0, 0, 0.2332], ["Mn", "1c", 0.5, 0.5, 0], ["Au", "1d", 0.5, 0.5, 0.5]]}}, "notes_on_the_results": {"notes": ["The crystal's relaxation moved far from the starting structure."]}, "run_times": {"relaxation_and_ground_state": ["The learned potential PET-OMat, first guess at the structure, which DFT may not use (4 atoms): 10 s on 4 vCPUs (AMD EPYC).", "Our DFT code, r²SCAN single point, 4 runs (4 atoms, spin-polarised): from 12 s (128 k-points) to 20 s (512 k-points, light settings) on 4 vCPUs (AMD EPYC), summing to 63 s.", "Our DFT code, r²SCAN relaxation, 2 runs (4 atoms, spin-polarised): 18 s (486 k-points, 5 steps) and 27 s (512 k-points, 8 steps) on 4 vCPUs (AMD EPYC).", "Our DFT code, r²SCAN relaxation, 5 runs (spin-polarised): from 8 s (8 atoms, 294 k-points, 2 steps) to 18 s (4 atoms, 3,600 k-points, 5 steps) on 16 vCPUs (AMD EPYC), summing to 73 s.", "Our DFT code, r²SCAN single point, 12 runs (spin-polarised, light settings): from 7 s (4 atoms, 384 k-points) to 37 s (8 atoms, 256 k-points) on 4 vCPUs (AMD EPYC), summing to 3.3 min.", "Our DFT code, r²SCAN single point, 3 runs (spin-polarised): from 12 s (16 atoms, 96 k-points, light settings) to 56 s (16 atoms, 900 k-points) on 16 vCPUs, summing to 94 s.", "Our DFT code, r²SCAN single point with band energies (4 atoms, 3,600 k-points, bands at 270 k-points, spin-polarised): 15 s on 16 vCPUs (AMD EPYC).", "Our DFT code, r²SCAN single point with density of states (4 atoms, 2,000 k-points, spin-polarised): 12 s on 16 vCPUs (AMD EPYC).", "Our DFT code, r²SCAN+SOC single point with density of states (4 atoms, 2,000 k-points): 34 s on 16 vCPUs (AMD EPYC).", "Together these used 82 vCPU-minutes."]}}